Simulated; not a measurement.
{"formula": "VFe6Rh", "space_group": "P4/mmm", "property": "magnetic moments under pressure", "method": {"name": "r²SCAN, from cells of slightly less and more volume with the shape and atoms relaxed, at 0 K", "program": "dft", "known_error": "In our tests of r²SCAN on three strongly magnetic metals, the net moment's fall with pressure was within 12% of the measured one in two of them, but three times too small in YFe₂, and in 29 crystals whose d ln m/d ln V was 1 or more, another meta-GGA found no magnetic order in half, and typically differed by a factor of two in the rest."}, "notes": ["The remaining notes are on the crystal's structure and ground state.", "r²SCAN puts the magnetic metals Cr, Fe and Co too low in energy beside many of their compounds, so one that has been made can seem unstable, most of all where that element is among its competing phases.", "r²SCAN can give a metal moments that are too large, or that the real one lacks, and can choose the wrong order."], "caution": "The crystal's structure or ground state is in some doubt; see the notes after the results.", "values": {"log_moment_slope_with_log_volume": 0.68, "hydrostatic_bulk_modulus_GPa": 179}, "structure": {"cell": {"a": 4.102, "c": 5.877}, "sites": [["V", "1a", 0, 0, 0], ["Fe", "1b", 0, 0, 0.5], ["Fe", "1c", 0.5, 0.5, 0], ["Fe", "4i", 0, 0.5, 0.2473], ["Rh", "1d", 0.5, 0.5, 0.5]], "relaxed_in": "r²SCAN", "starting_structure": "a calculated one from the Open Quantum Materials Database"}, "ground_state": {"method": "r²SCAN", "program": "dft", "energy_above_hull_meV_per_atom": 23, "magnetic_order": "ferrimagnetic"}, "notes_on_the_results": {"notes": ["With 2% less and more volume (steps of 0.02 in ln V), and the shape and atoms relaxed, in the same magnetic order, the pressure changes by +3.74 and −3.42 GPa, which is a bulk modulus of 179 GPa. Each 1% of volume changes a by 0.33% and c by 0.34%.", "The integral of the spin density's size, which is 2.62 μB per atom, changes by −1.39% when squeezed and by +1.35% when stretched, so d ln m/d ln V is 0.68. The net moment changes by −0.079 and +0.072 μB per formula unit.", "The remaining notes are on the crystal's structure and ground state.", "The ground state leaves out spin–orbit coupling, which is strong on Rh, and can change or remove the moments, and with them the order and any gap."]}, "run_times": {"this_property": ["r²SCAN relaxation in a fixed cell, 5 runs (8 atoms, 864 k-points, spin-polarised): from 9 s (2 steps) to 28 s (3 steps) on 16 vCPUs, summing to 88 s."]}}